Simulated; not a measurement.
{"step": "HCO* → CH* + O*", "face": "Pt(111)", "about": "Part of a network of reactions for the thermal atomic layer deposition of Pt on itself. The slab was cut from the crystal at rev-vdW-DF2's lattice (a = 3.954 Å), and is 6.8 Å thick, with its lowest 50% of atoms held. In rev-vdW-DF2's tests of this slab with Cl, CO and an adatom, a finer k-mesh than the energies' moved an energy of adsorption by up to 0.02 eV (1.5%), a wider cell (where the site was the same) by 0.03 eV (1.7%), and more held layers by 0.04 eV (2.7%), where the percentages are of those energies' mean size.", "method": "Plane-wave PAW DFT in our DFT code. rev-vdW-DF2 made the structures and vibrations, from starts that learned potentials proposed, and r²SCAN+rVV10, optB88-vdW and RPBE are single points on those structures. optB88-vdW is close kin to rev-vdW-DF2, so their agreement shows little, and RPBE has no dispersion, so it binds large fragments too weakly. A star marks what is adsorbed. Each fragment is alone in its cell on a clean face, where a film that grows is crowded and rough. Energies are electronic, with no zero-point energy unless they say so. The slab is Pt76, with its lowest 38 atoms held, in a cell of 1.29 nm² by 22.5 Å, with a dipole correction. Its k-mesh is 2×2 shifted for structures and 3×3 shifted for energies, which are extrapolated from a Gaussian smearing of 0.2 eV. Each energy had a search for lower electronic states. rev-vdW-DF2's also tested for a magnet, and the other methods have spin only where it found one. Wavenumbers are with the slab held still, so by the reduced mass the stretch of a bond to one of its atoms is too low, by up to about half where that atom is much the lighter. Reactants and products are each at their lowest found, and apart, from runs that aren't among those timed here. Atoms count as bonded within 1.22 times the sum of their covalent radii plus 0.1 Å, and hollows of different stacking aren't told apart.", "search": "The learned potential PET-MAD began 18 scans and 40 guesses with the bonds half made, and refined the lowest, which it also tried at 24 other places. Another learned potential climbed from 32 copies of the lowest tops. DFT tried 3 of the lowest paths, and a lower one may exist. Moves between sites and conformers are taken to be faster than the step. One calculator jumped between all these structures, which is the likely cause of any warning on its trajectory's energy.", "known_errors": ["Against 15 barriers of small molecules on Ru, Rh, Ir and NiAl, derived from measurements (three are those of functionals that match molecular beams, one of them RPBE), the mean absolute error was 0.41 eV (46% of the mean size) in rev-vdW-DF2, 0.50 (55%) in r²SCAN+rVV10, 0.35 (39%) in optB88-vdW and 0.16 (18%) in RPBE. On average rev-vdW-DF2 put the 7 from the gas 0.56 eV (77%) too low, the 5 splittings on the surface 0.29 eV (31%) too low and the 3 recombinations 0.28 eV (22%) too high. In rev-vdW-DF2, 29 differences between them of over 0.2 eV (0.87 on average) were 58% off, and 86% had the right sign. So rev-vdW-DF2 missed our pass mark (0.2 eV and 25%, with differences under 50% off and 85% right in sign). RPBE met it. Trends between faces are barely tested. No measured case had a halogen, a precursor or a large ligand, or was on Mo or a silicide.", "A random 162 steps were searched again on PET-MAD alone, about three times as hard and from another seed. In rev-vdW-DF2 its top was over 0.1 eV lower (about 14% of a typical barrier) in 24, and that much higher in 11. Only 10 of the lower ones were converged saddles that lead to the products, and those were at most 0.5 eV lower.", "As a test of the program alone, VASP made r²SCAN+rVV10 single points on the same structures for 1099 steps of smaller fragments without spin. Its barriers differed from our DFT code's by a mean 0.004 eV (0.6% of their mean size), and by at most 0.03."], "outcome": "The top is a saddle that was converged on DFT's forces, with a negative curvature along its mode. DFT relaxations from its two sides gave the structures before and after it. Those could stop at 0.05 eV/Å, so either may be a shelf and no true minimum.", "top_above_the_reactants_eV": {"rev-vdW-DF2": 1.96, "r²SCAN+rVV10": 1.89, "optB88-vdW": 2.08, "RPBE": 2.32, "range": "0.43 eV, 21% of their mean size (0.19 eV without RPBE)"}, "reaction_energy_eV": {"rev-vdW-DF2": 0.27, "r²SCAN+rVV10": 0.0, "optB88-vdW": 0.39, "RPBE": 0.67, "range": "0.67 eV, 202% of their mean size (0.39 eV without RPBE)", "signs": "too near zero to tell"}, "rates": {"about": "By transition-state theory, at kT/h over the highest in free energy of the top and the two sides, with no tunnelling, diffusion or count of equivalent paths. Where two fragments meet, a constant is per site, and is to be multiplied by both coverages. The adsorbate's atoms vibrate harmonically on a rigid slab, with imaginary modes and those under 50 cm⁻¹ raised to that, which understates the entropy of what is loosely bound.", "°C": [200, 300, 400], "forward": {"rev-vdW-DF2_zero_point_change_to_the_top_eV": -0.04, "rev-vdW-DF2_prefactor_over_the_top_at_300_°C_per_s": "2.2e+11", "log10_rate_constant_per_s": {"rev-vdW-DF2": [-9.0, -5.5, -3.0], "r²SCAN+rVV10": [-8.4, -4.9, -2.5], "optB88-vdW": [-10.3, -6.6, -3.9], "RPBE": [-12.9, -8.6, -5.7], "range": [4.5, 3.7, 3.2], "range_without_RPBE": [1.9, 1.7, 1.4]}}, "backward": {"rev-vdW-DF2_zero_point_change_to_the_top_eV": -0.03, "rev-vdW-DF2_prefactor_over_the_top_at_300_°C_per_s": "1.2e+13", "log10_rate_constant_per_s": {"rev-vdW-DF2": [-4.6, -1.5, 0.7], "r²SCAN+rVV10": [-6.9, -3.4, -0.9], "optB88-vdW": [-4.7, -1.5, 0.7], "RPBE": [-4.2, -1.2, 1.0], "range": [2.7, 2.2, 1.9], "range_without_RPBE": [2.3, 1.9, 1.6]}}}, "in_rev-vdW-DF2": {"apart": {"HCO*": "C to 1 Pt", "CH*": "C to 3 Pt", "O*": "O to 3 Pt"}, "along_the_path": {"before": {"eV_against_the_top_on_the_structures_mesh": -1.85, "parting_C1–O3_Å": 1.28, "bonded": "C to 2 Pt; O to 1 Pt"}, "top": {"eV_against_the_top_on_the_structures_mesh": 0.0, "parting_C1–O3_Å": 1.88, "bonded": "C to 3 Pt; O to 2 Pt"}, "after": {"eV_against_the_top_on_the_structures_mesh": -1.48, "parting_C1–O3_Å": 3.04, "bonded": "C to 3 Pt; O to 3 Pt"}}, "at_the_top": {"bonds_to_the_slab_Å": {"C1–Pt(s)": [1.95, 2.03, 2.27], "O3–Pt(s)": [2.02, 2.11]}, "own_bonds_Å": {"C1–H2": 1.1}, "bader_charge_e": -0.61, "bader_charges_e": {"C1": -0.1, "H2": 0.13, "O3": -0.64}, "work_function_eV": {"clean": 5.95, "with_it": 5.8}, "d_band_centre_of_the_bonded_atoms_when_clean_eV": -2.18, "largest_move_of_a_slab_atom_Å": 0.19, "wavenumbers_cm-1": "519i 210 309 442 501 589 799 925 3038", "structure_Å": "C1 0.00 0.00 1.26; H2 -0.14 0.20 2.33; O3 0.41 -1.81 1.54; Pt(s) -1.05 -1.29 0.11; Pt(s) -1.21 1.54 0.12; Pt(s) 1.45 0.51 0.06; Pt(s) 1.74 -2.28 0.10"}}, "run_times": ["a search for a fragment's poses with the learned potential PET-MAD (79 atoms): 300 s on 16 vCPUs (Intel Xeon).", "a search for a step's saddles with the learned potential PET-MAD (79 atoms): 1,062 s on 16 vCPUs (Intel Xeon).", "rev-vdW-DF2 search for a saddle and its ends in our DFT code, with the learned potential PET-MAD choosing the steps, 2 runs (79 atoms): 645 to 1,198 s each on 16 vCPUs (AMD EPYC, Intel Xeon).", "rev-vdW-DF2 relaxation of a slab in our DFT code (76 atoms): 85 s on 16 vCPUs (Intel Xeon).", "rev-vdW-DF2 single point on a slab in our DFT code, with a search for lower electronic states, 3 runs (76 to 79 atoms): 46 to 761 s each on 16 vCPUs (AMD EPYC, Intel Xeon).", "r²SCAN+rVV10 single point on a slab in our DFT code, with a search for lower electronic states, 2 runs (76 to 79 atoms): 208 to 270 s each on 16 vCPUs (AMD EPYC).", "optB88-vdW single point on a slab in our DFT code, with a search for lower electronic states, 2 runs (76 to 79 atoms): 71 to 236 s each on 16 vCPUs (AMD EPYC, Intel Xeon).", "RPBE single point on a slab in our DFT code, with a search for lower electronic states, 2 runs (76 to 79 atoms): 70 to 78 s each on 16 vCPUs (AMD EPYC).", "searches for saddles and their ends with a learned potential, and not DFT (79 atoms): 14 s on one shared H100.", "rev-vdW-DF2 force constants of an adsorbate by finite differences in our DFT code (79 atoms): 675 s on 16 vCPUs (AMD EPYC)."]}